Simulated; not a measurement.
{"formula": "LaCu2Al", "space_group": "P6_3/mmc", "property": "orbital make-up of the electronic states", "method": {"name": "r²SCAN, with Löwdin's projections of the states", "program": "our DFT code", "known_error": "In our tests on 61 crystals, our DFT code and VASP agreed within 0.05 eV on a centre and 1 point on a share nine times in ten, but another choice of orbitals often changes a share by 10 to 60% of itself, and typically moves a centre by 0.1 eV, or by 0.3 for an early metal's d and 0.7 for a metal's p."}, "notes": ["Our DFT code projects the states on free atoms' orbitals, made orthogonal by Löwdin's method, and our own script averages over energy, so counts and shares are approximate.", "A shell's centre is the mean energy of the middle 80% of its filled states, over all its element's atoms, and its marks are the means around their 10% and 90% points. Its count includes its share of the bonds, so a formally empty shell has one too.", "Energies are from the Fermi level, and states are counted down to −12 eV, or −17 for La 5d and Al 3p. A shell may have gaps between its marks, so its centre is a mean and needn't be a level. Weight in a distant band can pull a mark far out, and the centre too.", "Densities of states are of both spins, and are converged to about 5%, except beside narrow peaks and in dips. Those at the Fermi level are averaged over about 0.1 eV, so beside a steep edge they take in its tail.", "The rest of the states lies in shells that aren't named, such as most elements' outer s, or in no orbital, as between the atoms. Most metals' empty p shells aren't projected on, so their neighbours' counts and shares take in part of that weight.", "The d shell of La is wide enough to take in part of the neighbours' states, so its weight in the filled states and at the Fermi level can be too high.", "The f shell of La is empty in the free atom, so its count is mixed in from other states, and its weight in the filled states and at the Fermi level depends much on the projection."], "structure": {"cell": {"a": 4.256, "c": 10.134}, "sites": [["La", "2c", "1/3", "2/3", 0.25], ["Cu", "4f", "1/3", "2/3", 0.544], ["Al", "2a", 0, 0, 0]], "relaxed_in": "r²SCAN", "starting_structure": "a calculated one from the Alexandria database"}, "values": {"filled_shells": {"La 5d": {"electrons_per_atom": 2.2, "centre_eV": -2.05, "lower_mark_eV": -5.5, "upper_mark_eV": -0.2}, "La 4f": {"electrons_per_atom": 0.1, "centre_eV": -1.83, "lower_mark_eV": -4.3, "upper_mark_eV": -0.2}, "Cu 3d": {"electrons_per_atom": 9.7, "centre_eV": -3.46, "lower_mark_eV": -4.3, "upper_mark_eV": -2.7}, "Al 3p": {"electrons_per_atom": 2.7, "centre_eV": -2.52, "lower_mark_eV": -5.4, "upper_mark_eV": -0.4}}, "states_at_the_fermi_level_per_eV_per_atom": 0.7, "mean_states_per_eV_per_atom_in_ranges_from_the_fermi_level": {"−1.5 to 0 eV": 0.52, "−0.3 to 0 eV": 0.6, "0 to 0.3 eV": 0.96, "0 to 1.5 eV": 0.65}, "shares_at_the_fermi_level_percent": {"La 5d": 49, "Al 3p": 25, "Cu 3d": 9, "La 4f": 4, "the rest": 13}, "states_at_the_fermi_level_per_eV_per_atom_of_its_element": {"La 5d": 1.38, "La 4f": 0.1, "Cu 3d": 0.12, "Al 3p": 0.71}}, "ground_state": {"method": "r²SCAN", "program": "our DFT code", "energy_above_hull_meV_per_atom": 8, "magnetic_order": "none"}, "notes_on_the_results": {"notes": ["Within 1.5 eV of the Fermi level the density of states, per eV and atom and averaged over about 0.1 eV, is highest (1.15) at +1.00 eV. It stays above half of that from +0.83 to +1.23 eV. Within 1.5 eV of the Fermi level it is lowest (0.26) at the upper end of that range."]}, "run_times": {"this_property": ["Our DFT code, r²SCAN single point with density of states (8 atoms, 400 k-points, 2,268-point k-mesh for the density of states): 38 s on 4 vCPUs (Intel Xeon)."]}}